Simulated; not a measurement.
{"formula": "CoFe3Cr2(PO4)6", "space_group": "R3", "property": "effective masses", "method": {"name": "r²SCAN+U without spin–orbit coupling or phonons, as the bare bands' conductivity masses, averaged over each edge's carriers at 300 K", "program": "The DFT code and BoltzTraP2 26.3.1"}, "notes": ["A carrier's mass is the harmonic mean over directions.", "The distance to the next band is the least at one k-point, among the states within 0.1 eV of the edge.", "A density-of-states mass is that of one band with both spins which would hold as many carriers.", "The moments are held in their order, which a real crystal may have lost at 300 K. Another order, even of nearly the same energy, can halve or double a heavy mass.", "Values are capped at 50 mₑ. A heavier mass is only rough, and the interpolation's noise can make it far too light.", "These masses can depend strongly on the U, and with the same U two codes differed by a quarter in one of our tests. Real carriers in such a crystal may hop as small polarons, which are left out.", "Coordinates of k are in the reciprocal axes of the conventional cell.", "The remaining notes are on the crystal's structure and ground state.", "In our tests on oxides, the gap in r²SCAN with a U missed measured ones by 0.5 eV on average, and was about as often too wide as too narrow.", "r²SCAN+U can choose the wrong magnetic order, or give one to a crystal that really has none."], "caution": "Some of these results are doubtful; see the notes after them.", "values": {"electron_mass_mₑ": "over 50", "electron_masses_by_direction_mₑ": {"in the ab plane": "over 50", "along c": "over 50"}, "electron_density_of_states_mass_mₑ": 20, "effective_density_of_conduction_states_at_300_K_per_cm3": 2.2e+21, "conduction_bottom_at": "zone-boundary point k = (0, 0, 1.5)", "distance_to_the_next_conduction_band_of_its_spin_eV": 0.0, "distance_to_the_conduction_bottom_of_the_other_spin_eV": 1.09, "hole_mass_mₑ": 7.3, "hole_masses_by_direction_mₑ": {"in the ab plane": 7.1, "along c": 7.7}, "hole_density_of_states_mass_mₑ": 9.2, "effective_density_of_valence_states_at_300_K_per_cm3": 7e+20, "valence_top_at": "zone-boundary point k = (0, 0, 1.5)", "distance_to_the_next_valence_band_of_its_spin_eV": 0.0, "distance_to_the_valence_top_of_the_other_spin_eV": 0.02}, "structure": {"cell": {"a": 8.548, "c": 19.955}, "sites": [["Co", "3a", 0, 0, 0.0069], ["Fe", "3a", 0, 0, 0.2133], ["Fe", "3a", 0, 0, 0.5068], ["Fe", "3a", 0, 0, 0.7141], ["Cr", "3a", 0, 0, 0.3598], ["Cr", "3a", 0, 0, 0.8615], ["P", "9b", 0.0001, 0.2992, 0.1096], ["P", "9b", 0.0001, 0.7, 0.6106], ["O", "9b", 0.0078, 0.8331, 0.2888], ["O", "9b", 0.0114, 0.8051, 0.673], ["O", "9b", 0.01, 0.1766, 0.7892], ["O", "9b", 0.0156, 0.2069, 0.1716], ["O", "9b", 0.1388, 0.6781, 0.2149], ["O", "9b", 0.1389, 0.4598, 0.7133], ["O", "9b", 0.1659, 0.4913, 0.0975], ["O", "9b", 0.1663, 0.6745, 0.599]], "relaxed_in": "r²SCAN+U (U = 2.3 eV on Co, 2.5 eV on Fe and 1 eV on Cr)", "starting_structure": "a calculated one from the Materials Project"}, "ground_state": {"method": "r²SCAN+U", "program": "dft", "energy_above_hull_meV_per_atom": 53, "magnetic_order": "ferrimagnetic", "kind_of_order_is_decided_in_this_method": false}, "notes_on_the_results": {"notes": ["Electrons, whose edge lies at the zone-boundary point k = (0, 0, 1.5): 120 mₑ in the ab plane and 70 along c, with a harmonic mean of 95. Their density-of-states mass, that of one band with both spins which would hold as many carriers as all their valleys do, is 19.9 mₑ. Two bands of one spin meet at the edge, to within 5 meV. The other spin's edge lies about 1.09 eV higher.", "The gap of these bands, 1.69 eV, is well under HSE06's, 3.00, but HSE06 can overstate the gaps of such compounds, so either may be the nearer."], "on_the_method": {"known_error": "We have no test on magnets or on bands as narrow as its electrons' and holes', whose masses depend strongly on the functional and the U, and whose real carriers often hop as small polarons."}}, "run_times": {"this_property": ["r²SCAN+U single point with band energies, 6 runs (36 atoms, 128 k-points, spin-polarised): from 73 s (bands at 2 k-points) to 8.3 min (bands at 320 k-points) on 16 vCPUs (Intel Xeon), summing to 28 min.", "BoltzTraP2, band interpolation and Boltzmann transport (36 atoms, 21 bands, 396 irreducible k-points): 7 s on 4 vCPUs (AMD EPYC).", "Together these used 7.6 vCPU-hours."]}}